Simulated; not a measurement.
{"formula": "BeGeAs2", "space_group": "I-42d", "property": "point defect", "of": {"defect": "As vacancy"}, "method": {"name": "DD-RSH-CAM supercell at one k-point, with the atoms held where r²SCAN left them after a search in PBEsol, and corrected for its size", "program": "VASP 6.6.1, with our DFT code for the band gap and the permittivities, our DFT code for the step to the valence-band top, and pydefect 0.10.1 for the correction", "known_error": "Seven anion vacancies' levels were 0.2 eV from measured ones on average. Any check of this hybrid's levels against measurement, here or in the notes, used r²SCAN's step from the supercell's highest filled level to the valence-band top. None was repeated with the hybrid's own step, which is used here. That step is calculated in our DFT code, and is taken to be the same in VASP."}, "notes": ["Charges from +3 to −1 were calculated, in a supercell of 48 atoms whose images lie 10.1 Å apart. There, at one mean-value k-point, away from Γ, VASP relaxed twelve defect structures with PBEsol, and then, with r²SCAN, the best at each charge that the defect held. A relaxation stops, often at its first step in the second functional, once it is predicted to gain under 4 meV more in the first or 8 meV in the second, and that gain is counted. One that runs out of steps may have up to 50 meV left. The size correction (after Kumagai and Oba) uses a static permittivity of 12.1 to 12.3 by axis."], "values": {"host_band_gap_eV": 1.29, "stable_charges": [1, 0, -1], "transition_levels": [{"charges": "+1/0", "above_valence_band_eV": 0.2, "below_conduction_band_eV": 1.1}, {"charges": "0/-1", "above_valence_band_eV": 0.64, "below_conduction_band_eV": 0.65}]}, "structure": {"cell": {"a": 5.4, "c": 10.849}, "sites": [["Be", "4a", 0, 0, 0], ["Ge", "4b", 0, 0, 0.5], ["As", "8d", 0.2217, 0.25, 0.125]], "relaxed_in": "r²SCAN", "starting_structure": "a calculated one from the Materials Project"}, "ground_state": {"method": "r²SCAN", "program": "our DFT code", "energy_above_hull_meV_per_atom": 0, "magnetic_order": "none"}, "notes_on_the_results": {"notes": ["VASP then ran DD-RSH-CAM on three of the defect's structures and on the perfect cell, with the atoms held. Those are the states that were stable in r²SCAN or might become so, and the hybrid hasn't tested any other charge. The valence-band top is the perfect cell's highest level, moved by DD-RSH-CAM's own step from its k-point to the true top, and the gap of 1.3 eV is DD-RSH-CAM's by our DFT code. The step from the perfect cell's highest filled level to the valence-band top is 0.65 eV, by two DD-RSH-CAM runs in our DFT code on r²SCAN's structures: the perfect supercell at its one k-point, and the crystal's own cell on a k-mesh. Having only one k-point shifts that level, usually downwards through the exact exchange, and counting the step from it cancels that error. DD-RSH-CAM's share of exact exchange falls from 100% at short range to 9% at long range, which is the inverse of the crystal's electronic permittivity, and is half way between at 0.4 Å.", "As the Fermi level rises through the gap, the defect's charge goes from +1 to 0, then −1. (+1/0) lies 0.20 eV above the valence-band top and 1.10 eV below the conduction-band bottom. (0/−1) lies 0.64 eV above the valence-band top and 0.65 eV below the conduction-band bottom.", "Counting from the valence-band top, the study from r²SCAN's energies, in HSE06's gap of 1.3 eV, has (+1/0) at 0.12 eV; (0/−1) at 0.58 eV. That puts (+1/0) 1.18 eV and (0/−1) 0.72 eV below HSE06's conduction-band bottom.", "At a charge of +1, its 2 nearest Be (at first 2.26 Å away) move about 0.4 Å outwards, and its 2 nearest Ge (at first 2.43 Å away) move about 0.2 Å inwards. At a charge of 0, with one unpaired electron and 47% of the atoms' spin on two Ge, its 2 nearest Be (at first 2.26 Å away) move about 0.35 Å outwards, and its 2 nearest Ge (at first 2.43 Å away) move about 0.3 Å inwards. At a charge of −1, its 2 nearest Be (at first 2.26 Å away) move about 0.3 Å outwards, and its 2 nearest Ge (at first 2.43 Å away) move about 0.35 Å inwards.", "The remaining notes are on the crystal's structure and ground state.", "At its size, the gap in r²SCAN is typically 20 to 40% too narrow, by our tests, and can be under half the real one."]}, "run_times": {"this_property": ["Our DFT code, r²SCAN DFPT permittivity and Born charges with their ground state (8 atoms, 147 k-points, 8×8×8 k-mesh for the density and further k-points of its own for the field's response): 44 s on 16 vCPUs (AMD EPYC).", "Our DFT code, RPA@r²SCAN dielectric matrix at one q-point with its ground state (8 atoms, 4 k-points, 660 empty bands, 150 eV screening cutoff): 11 s on 16 vCPUs (AMD EPYC).", "Our DFT code, DD-RSH-CAM single point (8 atoms, 5×5×5 k-mesh): 36 s on 16 vCPUs (AMD EPYC).", "Our DFT code, DD-RSH-CAM's screened stand-in single point with band energies (8 atoms, 5×5×5 k-mesh, bands at 4 k-points): 72 s on 16 vCPUs (AMD EPYC).", "Our DFT code, r²SCAN single point (8 atoms, 75 k-points): 8 s on 4 vCPUs (AMD EPYC).", "Our DFT code, HSE06 single point with band energies (8 atoms, 5×5×5 k-mesh, bands at 4 k-points): 63 s on 16 vCPUs (AMD EPYC).", "Our DFT code, r²SCAN single point with band energies (8 atoms, 147 k-points, bands at 4 k-points): 8 s on 4 vCPUs (AMD EPYC).", "Our DFT code, r²SCAN DFPT Γ-point phonons, permittivity and Born charges with their ground state (8 atoms, 147 k-points, 8×8×8 k-mesh for the density and further k-points of its own for the field's response): 3.5 min on 4 vCPUs (Intel Xeon 6975P-C).", "pydefect, finite-size charge corrections, 13 runs: 2 to 4 s each on 4 vCPUs, summing to 38 s.", "Our DFT code, DD-RSH-CAM single point of the perfect supercell for the step to the valence-band top (48 atoms, 1 k-point): 29 s on 16 vCPUs (Intel Xeon).", "Our DFT code, DD-RSH-CAM single point with band edges for the step to the valence-band top (8 atoms, 125 k-points): 24 s on 16 vCPUs (Intel Xeon).", "Its runs, timed or not, include those on the perfect crystal, and the semilocal search for the defect's structures."]}}